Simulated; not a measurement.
{"formula": "Tb2B2C3", "space_group": "Cmmm", "property": "Seebeck coefficient against doping and temperature", "of": {"carriers": "electrons"}, "method": {"name": "Boltzmann equation at a constant relaxation time, on r²SCAN's bands with spin–orbit coupling", "program": "VASP 6.6.1 and BoltzTraP2 26.3.1", "known_error": "In our tests on six undoped semimetals at 300 K, it had the wrong sign in four, and missed the measured coefficients by 9 to 177 μV/K. In later tests with our DFT code on ScAs and WSi₂, whose bands overlap by over 1 eV, it had the right signs, and missed their small coefficients by up to 7 μV/K. Our only test on a doped crystal whose bands overlap by over 0.1 eV in r²SCAN was Cu₃SbSe₄, which is really a semiconductor, and there it missed measured coefficients by up to 340 μV/K."}, "notes": ["The bands are VASP's, with its own PAW files, since our DFT code can't give spin–orbit coupling with the PAW files that we made to hold 4f in the core. So their gap without the coupling can differ from the ground state's.", "Each mass is that of one parabolic band with as many electrons and the same conductivity or Seebeck coefficient. Those are of the electrons alone, and count the undoped crystal's own among them.", "The values without an axis are for grains of all orientations side by side.", "While one sign of carrier conducts, the coefficient depends on how the relaxation time changes with energy, and not on its length. The second set of values has scattering in proportion to the density of states, which in doped crystals missed measurements by more, nearly always falling short, and sometimes had the wrong sign. Among undoped semimetals it had the measured sign in CoSi, NbP, NbAs, TaAs and ScAs, but on r²SCAN's bands not in Fe₂VAl.", "Doping only moves the Fermi level in the static crystal's bands, which is crude at 10²¹ per cm³. Phonon drag and polarons are left out, and whether the crystal can be so doped or so heated isn't calculated.", "The remaining notes are on the crystal's structure and ground state.", "Tb is calculated as trivalent, with its 4f electrons held in the core, so their moment and levels are left out. Its PAW file is pslibrary's, regenerated with an added f projector that was set by agreement with VASP."], "caution": "Some of these results are doubtful; see the notes after them.", "structure": {"cell": {"a": 3.389, "b": 13.239, "c": 3.694}, "sites": [["Tb", "4i", 0, 0.1368, 0], ["B", "4j", 0, 0.2834, 0.5], ["C", "2c", 0.5, 0, 0.5], ["C", "4j", 0, 0.3996, 0.5]], "relaxed_in": "r²SCAN", "starting_structure": "a calculated one from the Materials Project"}, "values": {"seebeck_coefficient_microvolt_per_K": null}, "ground_state": {"method": "r²SCAN", "program": "our DFT code", "energy_above_hull_meV_per_atom": 120, "magnetic_order_without_4f_moments": "none"}, "notes_on_the_results": {"notes": ["The interpolation misses further points by about 16 meV and puts a band edge 46 meV beyond every calculated level, which is more than our check allows. So the figures are only a guide, and aren't counted as this crystal's values.", "The undoped crystal's own electrons and holes change the coefficient by 10 μV/K or more up to 10²¹ per cm³ at 300 K, up to 10²¹ at 600 K and up to 10²¹ at 900 K, and the second set's often at heavier doping and lower temperature too. Those values, of which some even have their sign reversed, hang on the overlap, and on giving electrons and holes the same relaxation time. r²SCAN can close a real gap.", "The bands have an overlap of 1.44 eV, against an overlap of 1.43 eV without spin–orbit coupling. A narrow gap or an overlap can change much with the method, and these results with it. The 4f electrons of Tb are held in the core. That leaves out their moments, which would scatter the carriers, and their levels, which may lie in the gap and trap them.", "Within 0.3 eV of their bottom, the conduction bands have minima at a point near k = (0, 0.56, 0) (2 valleys). Here k is in the reciprocal axes of the conventional cell. Valleys with a barrier of under 15 meV between them count as one.", "BoltzTraP2 interpolated the bands from 634 k-points that symmetry leaves distinct, and misses further points in and around the overlap by about 16 meV.", "If the real crystal has a gap, even HSE06 may leave it too narrow or closed, since the structure was relaxed without one, which can move the bonds that set it.", "The undoped values hang on the overlap, and the coefficient above all on the assumption that electrons and holes have the same relaxation time. At 300, 600 and 900 K the two sets disagree even in its sign, so the bands alone don't settle it.", "No doping that was calculated gives the coefficient the carriers' own sign, so they have no power factor."]}, "run_times": {"this_property": ["VASP, r²SCAN single point, 2 runs (7 atoms): 29 s (72 k-points, light settings) and 72 s (540 k-points) on 4 vCPUs.", "VASP, r²SCAN single point with band energies (7 atoms, 540 k-points, bands at 239 k-points): 3.0 min on 4 vCPUs (AMD EPYC).", "VASP, r²SCAN+SOC single point with band energies, 4 runs (7 atoms, 576 k-points): from 6.5 min (bands at 27 k-points) to 12 min (bands at 283 k-points) on 16 vCPUs (AMD EPYC), summing to 37 min.", "BoltzTraP2, band interpolation and Boltzmann transport (7 atoms, 6 bands, 634 irreducible k-points): 43 s on 4 vCPUs (AMD EPYC).", "BoltzTraP2, band interpolation and search for valleys (7 atoms, 6 bands, 634 irreducible k-points): 34 s on 4 vCPUs (AMD EPYC).", "Together these used 10 vCPU-hours."]}}